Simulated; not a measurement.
{"formula": "LaCu4Al", "space_group": "Cmmm", "property": "electric field gradients and quadrupole couplings", "method": {"name": "r²SCAN", "program": "dft", "known_error": "In our tests on 74 crystals, 83 quadrupole couplings of various elements lay typically 10% from the measured ones, and within 25% four times in five, though small ones can be far off."}, "notes": ["The gradients are for atoms at rest. Vzz is the tensor's principal value of largest size. A coupling is the size of eQVzz/h, for the isotope's tabulated quadrupole moment Q (Stone, IAEA, INDC(NDS)-0833, 2021). A site's number counts its element's sites in the structure's order."], "caution": "Some of these results are doubtful; see the notes after them.", "values": {"sites": {"La": {"Vzz_1e21_V_per_m2": 5.41, "asymmetry": 0.42, "isotope": "139La", "quadrupole_coupling_size_MHz": 26.9, "highest_NQR_line_MHz": 5.67}, "Cu1": {"Vzz_1e21_V_per_m2": 3.69, "asymmetry": 0.51, "Vzz_axis": "at 61° to its shortest bond (to Al)", "isotope": "63Cu", "quadrupole_coupling_size_MHz": 19.6, "highest_NQR_line_MHz": 10.2}, "Cu2": {"Vzz_1e21_V_per_m2": -3.25, "asymmetry": 0.42, "Vzz_axis": "along c", "isotope": "63Cu", "quadrupole_coupling_size_MHz": 17.3, "highest_NQR_line_MHz": 8.9}, "Al": {"Vzz_1e21_V_per_m2": -0.54, "asymmetry": 0.22, "isotope": "27Al", "quadrupole_coupling_size_MHz": 1.91, "highest_NQR_line_MHz": 0.569}}}, "structure": {"cell": {"a": 5.276, "b": 8.858, "c": 4.161}, "sites": [["La", "2a", 0, 0, 0], ["Cu", "4f", 0.25, 0.25, 0.5], ["Cu", "4i", 0, 0.3339, 0], ["Al", "2c", 0.5, 0, 0.5]], "relaxed_in": "r²SCAN", "starting_structure": "a calculated one from the Materials Project"}, "ground_state": {"method": "r²SCAN", "program": "dft", "energy_above_hull_meV_per_atom": 0, "magnetic_order": "none"}, "notes_on_the_results": {"notes": ["By Löwdin's projections, Cu1's d orbitals hold 9.74 electrons, and dxy + dx²−y² − (dxz + dyz)/2 − dz² is −0.01, with z along the axis of Vzz; Cu2's d orbitals hold 9.72 electrons, and dxy + dx²−y² − (dxz + dyz)/2 − dz² is +0.01, with z along the axis of Vzz. These counts move charge from anions to cations, so they compare only between sites with like neighbours, and to about 0.03 electron. A positive imbalance makes Vzz more positive, but uneven p orbitals, which aren't counted, often outweigh it.", "At La and Al, a coarser mesh of k-points may change the gradient by up to a quarter, or by 0.04 × 10²¹ V/m² where it is small."]}, "run_times": {"this_property": ["r²SCAN single point with electric field gradients (6 atoms, 4,000 k-points): 28 s on 16 vCPUs (AMD EPYC).", "r²SCAN single point with electric field gradients (6 atoms, 1,920 k-points): 42 s on 4 vCPUs (AMD EPYC).", "r²SCAN single point (6 atoms, 864 k-points): 29 s on 4 vCPUs (AMD EPYC).", "Together these used 12 vCPU-minutes."]}}